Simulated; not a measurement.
{"property": "formation energy and charge levels of a defect in a 2D semiconductor or insulator", "host": "monolayer h-BN (honeycomb)", "formula": "BN", "defect": "vanadium (V) on a site of B beside an adatom of H", "symbol": "V_B–H_ad", "series": ["Atoms on a site of B, beside an adatom of H, in monolayer h-BN, with what is put in changing", "Monolayers with V on the site of a cation beside H as an adatom, with the host changing"], "method": "Plane-wave PAW DFT in our DFT code, on a free-standing monolayer that repeats only in its plane, with no symmetry and no vibrations. r²SCAN+rVV10 made 96 rough relaxations in a cell of 50 sites at one k-point, from different sites, remade bonds, random moves and net spins, and from the lowest neutral shapes among 120 relaxations in a learned potential. The search had no starts from the learned potential PET-MAD. In 3,051 other cases its starts gave a neutral form over 0.1 eV (4% of a typical gap) below the other first starts' in 1.0%, and such a form of another defect in 2.4%. That test covered only neutral states. r²SCAN+rVV10 relaxed the lowest few at each charge in the main cell of 162 sites at Γ, and HSE06, which has no dispersion here, relaxed the lowest few of those, and each charge's shape at the next. r²SCAN+rVV10 also tried HSE06's lowest. rev-vdW-DF2 relaxed only r²SCAN+rVV10's lowest, or failing that HSE06's. Each of these three functionals has its own lattice, which is held. Forces were brought under 0.025 eV/Å. The charges from −2 to +2 were tried. The screened hybrid is a single point on HSE06's structure. It is r²SCAN with a share of exact exchange that follows the sheet's calculated screening, from 18% at short range to 100% at long range. Spin–orbit coupling is only in the values that name it, which are single points with any moment along the normal. Each listed charge's lowest state in the main cell was tested by our DFT code's search for lower electronic states. A charged cell is corrected to a lone defect by our own form of the dielectric-slab correction (after Komsa and others, Phys. Rev. X 4, 031044), with r²SCAN+rVV10's static polarisabilities and the far atoms' potentials. The large cell has 288 sites.", "lab_check_and_known_error": "This kind missed its lab check for levels, sites and ionisation energies, and passed it for the type of doping. The levels were measured by tunnelling in Mo and W dichalcogenides on substrates, while these sheets are free, and are themselves uncertain by 0.1 to 0.35 eV. With spin–orbit shifts added, HSE06's one-electron levels missed 21 measured depths by 0.30 eV on average (14% of the gap, against a mark of 10%), mostly by being shallower, and ordered 87% of clearly different pairs rightly. Its charge transition levels missed 12 by 0.29 eV (15%), the screened hybrid's by 0.27 (14%), and both ordered only 55% rightly. HSE06 had the measured type of doping in 24 of 26 cases, and the site, shape or spin in 10 of 14, some of them measured on thicker crystals, and two hosts' ionisation energies missed by 3% on average. Before doubtful measurements were set aside those were 25 of 29, 10 of 15 and, for three hosts, 6%. No formation energy was checked against a measurement. In r²SCAN+rVV10, and mostly in Mo and W dichalcogenides, a cell about twice as large moved formation energies and levels by 0.02 eV on average (under 1% of the mean energy or gap), though a shallow carrier's can move by 0.2. In that functional VASP repeated 49 formation energies to 0.02 eV on average (0.7% of their mean size), and 99 levels to under 0.01 eV (0.3% of the gap). In 59 cases from across this kind, a search with three times the starts found an HSE06 state that was over 0.1 eV lower (4% of a typical gap) at 10 of 195 charges, by up to 0.85 eV, though at none in a Mo or W dichalcogenide.", "definitions": "A defect counts as named while its guests stay near their sites and no other atom leaves its own by most of a bond. Other defects of the same atoms, such as swaps, weren't searched in full. Charge transition levels are thermodynamic, between the lowest shapes and spins found at each charge, and include the weakly screened energy of charging a sheet in vacuum. Of the band gaps, only the screened hybrid's and G₀W₀'s have that energy too, so a level just beyond another method's edge (a negative depth) can be inside a free sheet's gap. The screened hybrid's depths can be a few tenths of an eV too large, as its gap is mostly wider than G₀W₀'s and lacks spin–orbit coupling. A substrate or a dielectric would narrow the gap, and make donors and acceptors shallower. A carrier spreads over the cell if its mean weight on the outer half of the atoms is over 60% of that on all. A charge that is only such a carrier isn't counted, and a method that doesn't hold a charge has no value for its levels. A defect that is positive at mid-gap acts as a donor, and one that is negative as an acceptor, while a neutral one may still be a deep trap. There two charges are given where a level lies within 0.1 eV, and a neutral defect's spread carrier counts as given up. The screening length is 2π times the in-plane polarisability. One-electron levels are Kohn–Sham eigenvalues above that method's valence band, aligned by the far atoms with no charge correction. They're among the ten bands on either side of the last filled one, less those that spread over the cell. Without spin or spin–orbit coupling each holds two electrons. HSE06's solid reservoirs have r²SCAN+rVV10's cells, which are scaled to its own minimum unless they hold layers, chains or molecules. In a limit that is rich in one of the host's elements, the monolayer sets the other's, and no further compound is considered. A method in which the monolayer is unstable against its elements has no such limits. Heights count from the bent sheet, and nearest atoms are in Å from the defect's middle, with z along the normal. Moments are Hirshfeld's. A small v is a vacancy.", "notes": ["The bottom of this sheet's conduction band is a weakly bound state near the vacuum level, so depths from it are less sure.", "HSE06 suits metals poorly, so its formation energies that rest on metallic vanadium are less sure, though the levels don't rest on that. In HSE06, r²SCAN+rVV10 and rev-vdW-DF2 that metal has a cohesion of about 3.5, 4.9 and 5.6 eV an atom.", "V_B–H_ad(+1) is counted, in r²SCAN+rVV10 and the runs that start from it, with a net spin of 0 μB and another shape. There: One V lies 0.89 Å along the normal from a site of B, with 1 H at 1.64 Å, 3 N at 1.75 Å and 6 B at 2.76 Å. One H lies 2.53 Å along the normal from a site of B, with 1 V at 1.64 Å. The sheet bends by 0.7 Å across the cell. The V and the H are 1.64 Å apart.", "V_B–H_ad(+1) bends or strains the whole cell, so its energy depends on the cell's size.", "V_B–H_ad(-1) bends or strains the whole cell, so its energy depends on the cell's size.", "In HSE06 the level to the charge +2 lies well inside the valence band, and isn't listed.", "At the charge -2, HSE06 didn't hold a further electron at the defect."], "host_values": {"lattice_constants_Å": {"HSE06": [2.495], "r²SCAN+rVV10": [2.499], "rev-vdW-DF2": [2.509]}, "bonds_in_HSE06_Å": {"B–N": [1.44]}, "band_gap_eV": {"HSE06": 5.67, "screened hybrid": 7.72, "r²SCAN+rVV10": 5.21, "rev-vdW-DF2": 4.36, "r²SCAN+rVV10 with spin–orbit coupling": 5.21, "G₀W₀ from r²SCAN, on HSE06's structure": 7.34}, "valence_band_from_the_vacuum_eV": {"HSE06": -6.57, "screened hybrid": -7.85, "r²SCAN+rVV10": -6.04, "rev-vdW-DF2": -5.97, "r²SCAN+rVV10 with spin–orbit coupling": -6.04}, "static_screening_length_in_r²SCAN+rVV10_Å": 8.6, "formation_energy_eV_per_formula_unit": {"HSE06": -2.67, "r²SCAN+rVV10": -2.69, "rev-vdW-DF2": -2.55}}, "formation_energy_when_neutral_eV": {"caution": "Some of these results are doubtful; see the notes after them.", "from non-magnetic bcc V, H₂ gas and α-B": {"HSE06": 3.44, "r²SCAN+rVV10": 3.87, "rev-vdW-DF2": 4.12, "r²SCAN+rVV10 in the large cell": 3.87}, "on the two limits": "They are lower bounds, since a guest's own compounds with the host's elements may form first, which can raise them by several eV.", "B-rich, with V from non-magnetic bcc V and H from H₂ gas": {"HSE06": 3.44, "r²SCAN+rVV10": 3.87, "rev-vdW-DF2": 4.12}, "N-rich, with V from non-magnetic bcc V and H from H₂ gas": {"HSE06": 0.77, "r²SCAN+rVV10": 1.19, "rev-vdW-DF2": 1.57}, "notes_on_the_results": {"caution": ["The defect bends or strains the whole cell, so its energies depend on the cell's size, and a substrate would change them."]}}, "energy_to_part_it_into_its_two_neutral_defects_eV": {"HSE06": 2.69, "r²SCAN+rVV10": 2.87, "rev-vdW-DF2": 3.06}, "charge_with_the_Fermi_level_at_mid_gap": {"HSE06": "0", "screened hybrid": "0", "r²SCAN+rVV10": "0", "rev-vdW-DF2": "0"}, "charges_stable_within_the_gap": {"HSE06": [1, 0, -1], "screened hybrid": [1, 0, -1]}, "charge_transition_levels": [{"transition": "(+1/0)", "caution": "Some of these results are doubtful; see the notes after them.", "from_the_vacuum_eV": {"HSE06": -5.66, "screened hybrid": -5.66, "r²SCAN+rVV10": -5.37, "rev-vdW-DF2": -5.28, "r²SCAN+rVV10 with spin–orbit coupling": -5.38, "r²SCAN+rVV10 in the large cell": -5.38}, "above_the_valence_band_eV": {"HSE06": 0.91, "screened hybrid": 2.19, "r²SCAN+rVV10": 0.67, "rev-vdW-DF2": 0.7, "r²SCAN+rVV10 with spin–orbit coupling": 0.67, "r²SCAN+rVV10 in the large cell": 0.66}, "below_the_conduction_band_eV": {"HSE06": 4.76, "screened hybrid": 5.53, "r²SCAN+rVV10": 4.54, "rev-vdW-DF2": 3.67, "r²SCAN+rVV10 with spin–orbit coupling": 4.54, "r²SCAN+rVV10 in the large cell": 4.55}, "notes_on_the_results": {"caution": ["At the charge +1, r²SCAN+rVV10 has another shape or spin than HSE06, and rev-vdW-DF2 starts from that."]}}, {"transition": "(0/-1)", "from_the_vacuum_eV": {"HSE06": -2.79, "screened hybrid": -2.92, "r²SCAN+rVV10": -2.54, "rev-vdW-DF2": -2.52, "r²SCAN+rVV10 with spin–orbit coupling": -2.54, "r²SCAN+rVV10 in the large cell": -2.54}, "above_the_valence_band_eV": {"HSE06": 3.78, "screened hybrid": 4.92, "r²SCAN+rVV10": 3.5, "rev-vdW-DF2": 3.46, "r²SCAN+rVV10 with spin–orbit coupling": 3.5, "r²SCAN+rVV10 in the large cell": 3.5}, "below_the_conduction_band_eV": {"HSE06": 1.89, "screened hybrid": 2.8, "r²SCAN+rVV10": 1.7, "rev-vdW-DF2": 0.91, "r²SCAN+rVV10 with spin–orbit coupling": 1.7, "r²SCAN+rVV10 in the large cell": 1.71}}], "agreement_of_the_methods": "HSE06, r²SCAN+rVV10 and rev-vdW-DF2 agree on the sign of the formation energy from the elements, and span 0.68 eV, or 17% of the largest. HSE06, screened hybrid, r²SCAN+rVV10 and rev-vdW-DF2 agree on its charge at mid-gap. From the vacuum, the 4 functionals' (+1/0) levels span 0.38 eV, or 7% of HSE06's gap. From the vacuum, the 4 functionals' (0/-1) levels span 0.40 eV, or 7% of HSE06's gap.", "states": [{"charge": 1, "method": "HSE06", "net_spin_μB": 2, "structure": "One V lies 1.20 Å along the normal and 0.10 Å sideways from a site of B, with 3 N at 1.83 (×2) and 2.05 Å and 4 B at 2.83 Å. One H lies 0.87 Å along the normal and 0.73 Å sideways from a site of B, with 1 N at 1.02 Å. The sheet bends by 0.5 Å across the cell. The V and the H are 2.24 Å apart.", "largest_moments_μB": ["V 1.92"], "Bader_charges_e": ["V +1.65", "H +0.43"], "one_electron_levels_in_the_gap_eV": {"HSE06": ["2.21: up, empty, 83% on V, 11% on N, 5% on B", "3.50: up, empty, 69% on V, 20% on N, 9% on B", "3.60: up, empty, 63% on V, 27% on N, 10% on B", "3.64: up, empty, 59% on V, 21% on N, 17% on B", "5.43: up, empty, 72% on B, 25% on N", "5.46: up, empty, 65% on B, 27% on N, 5% on V", "3.15: down, empty, 85% on V, 10% on N, 5% on B", "3.94: down, empty, 68% on V, 14% on B, 14% on N", "4.23: down, empty, 57% on V, 22% on N, 16% on B, 5% on H", "4.32: down, empty, 60% on V, 25% on N, 15% on B", "4.43 (×2): down, empty, 73% on V, 16% on N, 10% on B", "5.48: down, empty, 71% on B, 24% on N", "5.51: down, empty, 64% on B, 28% on N, 6% on V"], "r²SCAN+rVV10 with spin–orbit coupling": ["1.27 (×4): empty", "3.02 (×4): empty", "3.05 (×2): empty", "4.73 (×2): empty", "4.98 (×4): empty", "5.12 (×2): empty"]}, "charge_correction_eV": 0.98, "nearest_atoms": ["V 0.15 0.09 1.61", "H -0.39 -0.23 -0.54", "N -1.06 -0.61 0.12", "N 0.22 1.71 0.77", "N 1.59 -0.67 0.77", "B -2.32 0.16 0.15", "B -1.03 -2.09 0.14", "B 1.52 -2.06 0.39", "B -1.02 2.35 0.39", "B 2.79 0.13 0.58", "B 1.50 2.35 0.58", "N -2.26 1.58 0.24", "N 0.24 -2.75 0.24", "N 2.73 1.58 0.59"], "next_states_found": [{"higher_by_eV": {"HSE06": 0.11}, "net_spin_μB": 0, "structure": "One V lies 0.87 Å along the normal from a site of B, with 1 H at 1.63 Å, 3 N at 1.74 Å and 6 B at 2.75 Å. One H lies 2.50 Å along the normal from a site of B, with 1 V at 1.63 Å. The sheet bends by 0.7 Å across the cell. The V and the H are 1.63 Å apart."}]}, {"charge": 0, "method": "HSE06", "net_spin_μB": 1, "structure": "One V lies 1.07 Å along the normal from a site of B, with 1 H at 1.67 Å, 3 N at 1.81 (×2) and 1.83 Å and 6 B at 2.80 Å. One H lies 2.75 Å from the sheet's middle plane, in line with a site of B along the normal, with 1 V at 1.67 Å. The sheet bends by 0.8 Å across the cell. The V and the H are 1.68 Å apart.", "largest_moments_μB": ["V 0.96"], "Bader_charges_e": ["V +1.90", "H -0.50"], "one_electron_levels_in_the_gap_eV": {"HSE06": ["0.82: up, filled, 55% on V, 33% on N, 11% on B", "3.71: up, empty, 71% on V, 15% on N, 10% on B", "4.85: up, empty, 50% on V, 18% on H, 18% on N, 14% on B", "5.06: up, empty, 50% on V, 26% on N, 14% on H, 11% on B", "5.31: up, empty, 47% on V, 25% on N, 15% on B, 13% on H", "4.33: down, empty, 71% on V, 13% on N, 11% on B", "5.31: down, empty, 47% on V, 19% on N, 18% on B, 16% on H", "5.39: down, empty, 57% on V, 15% on B, 15% on N, 13% on H", "5.47: down, empty, 53% on V, 23% on N, 17% on B, 7% on H", "5.53: down, empty, 42% on V, 25% on N, 18% on B, 15% on H"], "r²SCAN+rVV10 with spin–orbit coupling": ["1.59: filled", "2.49: empty", "3.17: empty", "3.93: empty", "4.07: empty", "4.34: empty", "4.41: empty", "4.45: empty", "4.54: empty", "4.59: empty"]}, "nearest_atoms": ["V 0.00 0.00 1.80", "H 0.00 0.01 3.48", "N 0.00 1.61 0.99", "N 1.37 -0.81 0.92", "N -1.37 -0.81 0.91", "B -2.54 -0.02 0.62", "B 2.54 -0.02 0.62", "B -1.28 -2.21 0.63", "B 1.28 -2.21 0.64", "B 1.26 2.22 0.66", "B -1.27 2.22 0.66", "N 2.50 1.44 0.59", "N -2.50 1.44 0.59", "N 0.00 -2.90 0.59"], "next_states_found": [{"higher_by_eV": {"HSE06": 0.44}, "net_spin_μB": 3, "structure": "One V lies 1.35 Å along the normal and 0.19 Å sideways from a site of B, with 3 N at 1.93 (×2) and 2.15 Å and 1 H at 2.17 Å. One H lies 0.71 Å along the normal and 0.58 Å sideways from a site of B, with 1 N at 1.02 Å and 1 V at 2.17 Å. The sheet bends by 0.6 Å across the cell. The V and the H are 2.17 Å apart."}, {"higher_by_eV": {"HSE06": 1.2}, "net_spin_μB": 1, "structure": "One V lies 1.32 Å along the normal and 0.18 Å sideways from a site of B, with 3 N at 1.91 (×2) and 2.14 Å and 1 H at 2.18 Å. One H lies 0.75 Å along the normal and 0.60 Å sideways from a site of B, with 1 N at 1.02 Å and 1 V at 2.18 Å. The sheet bends by 0.6 Å across the cell. The V and the H are 2.18 Å apart."}]}, {"charge": -1, "method": "HSE06", "net_spin_μB": 2, "structure": "One V lies 1.26 Å along the normal from a site of B, with 1 H at 1.75 Å and 3 N at 1.91 Å. One H lies 3.01 Å from the sheet's middle plane, in line with a site of B along the normal, with 1 V at 1.75 Å. The sheet bends by 0.9 Å across the cell. The V and the H are 1.75 Å apart.", "largest_moments_μB": ["V 1.85"], "Bader_charges_e": ["V +1.71", "H -0.64"], "one_electron_levels_in_the_gap_eV": {"HSE06": ["0.24: up, filled, 77% on N, 10% on B, 8% on V, 6% on H", "0.44 (×2): up, filled, 74% on N, 13% on B, 12% on V", "0.79: up, filled, 70% on H, 15% on N, 12% on V", "2.61 (×2): up, filled, 72% on V, 18% on N, 8% on B", "0.31: down, filled, 83% on N, 11% on B, 5% on V", "0.65 (×2): down, filled, 81% on N, 15% on B", "0.87: down, filled, 79% on H, 11% on V, 8% on N"], "r²SCAN+rVV10 with spin–orbit coupling": ["0.25: filled", "0.31: filled", "0.53 (×2): filled", "0.65 (×2): filled", "0.85: filled", "0.95: filled", "3.35 (×2): filled"]}, "charge_correction_eV": 0.97, "nearest_atoms": ["V 0.00 0.00 2.11", "H 0.00 0.01 3.86", "N 0.00 1.62 1.10", "N 1.41 -0.82 1.11", "N -1.41 -0.82 1.10", "B -1.24 2.20 0.74", "B 1.24 2.20 0.75", "B -2.53 -0.03 0.75", "B -1.29 -2.18 0.76", "B 1.29 -2.18 0.76", "B 2.53 -0.03 0.76", "N -2.50 1.44 0.69", "N 2.50 1.44 0.70", "N 0.00 -2.89 0.70"]}], "lowest_neutral_shapes_of_the_search": [{"method": "r²SCAN+rVV10, roughly, in the small cell", "above_the_lowest_eV": 0.0, "net_spin_μB": 1, "structure": "One V lies 1.09 Å along the normal from a site of B, with 1 H at 1.68 Å, 3 N at 1.81 and 1.83 (×2) Å and 6 B at 2.80 Å. One H lies 2.77 Å from the sheet's middle plane, in line with a site of B along the normal, with 1 V at 1.68 Å. The sheet bends by 0.5 Å across the cell. The V and the H are 1.69 Å apart."}, {"method": "r²SCAN+rVV10, roughly, in the small cell", "above_the_lowest_eV": 0.72, "net_spin_μB": 3, "structure": "One V lies 1.31 Å along the normal and 0.23 Å sideways from a site of B, with 3 N at 1.92 (×2) and 2.14 Å and 2 B at 2.83 Å. One H lies 0.81 Å along the normal and 0.60 Å sideways from a site of B, with 1 N at 1.02 Å. The sheet bends by 0.4 Å across the cell. The V and the H are 2.22 Å apart."}, {"method": "r²SCAN+rVV10, roughly, in the small cell", "above_the_lowest_eV": 1.85, "net_spin_μB": 1, "structure": "One V lies 0.97 Å along the normal and 0.09 Å sideways from a site of B, with 3 N at 1.71 and 1.79 (×2) Å and 5 B at 2.74, 2.77 (×3) and 2.79 Å. One H lies 1.55 Å from the sheet's middle plane, leaning from its nearest atom, with 1 B at 1.23 Å. The sheet bends by 0.4 Å across the cell. The V and the H are 3.35 Å apart."}, {"method": "r²SCAN+rVV10, roughly, in the small cell", "above_the_lowest_eV": 2.33, "net_spin_μB": 3, "structure": "One V lies 1.27 Å along the normal from a site of B, with 1 H at 1.76 Å, 3 N at 1.88, 1.90 and 1.95 Å and 1 B at 2.84 Å. One H lies 2.84 Å from the sheet's middle plane, leaning from its nearest atom, with 1 V at 1.76 Å. The sheet bends by 0.5 Å across the cell. The V and the H are 1.76 Å apart."}], "run_times": ["r²SCAN+rVV10 single point in our DFT code (50 atoms): 9 s on 4 vCPUs (AMD EPYC).", "r²SCAN+rVV10 rough relaxations of the search, up to eight in turn, in our DFT code, 17 runs (51 atoms): 115 to 3,828 s each on 4 vCPUs (AMD EPYC 9755).", "relaxations with a learned potential, and not DFT (51 atoms): 11 s on one shared H100.", "r²SCAN+rVV10 single point in our DFT code, 6 runs (162 to 163 atoms): 28 to 250 s each on 16 vCPUs (AMD EPYC, AMD EPYC 9755).", "r²SCAN+rVV10 relaxation in our DFT code, 7 runs (163 atoms): 113 to 3,676 s each on 16 vCPUs (AMD EPYC 9755, Intel Xeon 6975P-C).", "HSE06 single point in our DFT code (162 atoms): 16 s on one H200.", "HSE06 relaxation in our DFT code, 17 runs (163 atoms): 13 to 60 s each on one H100.", "HSE06 search for a lower electronic state in our DFT code, 5 runs (163 atoms): 34 to 86 s each on one H100.", "r²SCAN+rVV10 search for a lower electronic state in our DFT code, 4 runs (163 atoms): 410 to 975 s each on 16 vCPUs (AMD EPYC 9755).", "screened hybrid single point in our DFT code (162 atoms): 33 s on one H200.", "screened hybrid single point with a search for a lower electronic state in our DFT code, 4 runs (163 atoms): 101 to 154 s each on one H100.", "rev-vdW-DF2 single point in our DFT code (162 atoms): 27 s on 16 vCPUs (AMD EPYC).", "rev-vdW-DF2 relaxation with a search for a lower electronic state in our DFT code, 4 runs (163 atoms): 156 to 706 s each on 16 vCPUs (AMD EPYC 9755).", "r²SCAN+rVV10 spin–orbit single point in our DFT code (162 atoms): 14 s on one H200.", "r²SCAN+rVV10 spin–orbit single point with a search for a lower electronic state in our DFT code, 4 runs (163 atoms): 15 to 52 s each on one H100.", "r²SCAN+rVV10 single point in our DFT code (288 atoms): 11 s on one H200.", "r²SCAN+rVV10 relaxation in our DFT code, 4 runs (289 atoms): 26 to 42 s each on one H100."]}